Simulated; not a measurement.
{"formula": "C6H4N2Se", "space_group": "P2_1/c", "property": "refractive index and optical absorption", "method": {"name": "r²SCAN+rVV10 by independent particles, moved to HSE06's gap, without excitons, local fields, phonons or spin–orbit coupling", "program": "dft", "known_error": "In our tests on three crystals of molecules or rare-gas atoms the refractive index was 6 to 9% too high, partly because their relaxed cells are denser than the measured ones."}, "notes": ["Local fields, which are strong in a molecule or a molecular ion, would lower the index most along its bonds, and can halve the birefringence.", "The onsets rest on HSE06's gap, which is too narrow in such crystals, and leave out excitons, which lower a real edge and so take back much of that error, or reverse it. In our two tests, that gap lay 0.3 and 0.4 eV above the measured edge of absorption.", "Coordinates of k are in the reciprocal axes of the conventional cell.", "The remaining notes are on the crystal's structure and ground state.", "In a crystal of molecules, the gap in r²SCAN+rVV10 was typically 35 to 45% narrower than by G₀W₀ in our tests."], "values": {"refractive_index_at_long_wavelengths": 1.87, "electronic_permittivity": 3.5, "refractive_index_at_589_nm": 1.93, "refractive_index_at_589_nm_by_polarisation": {"along b": 1.66, "at 5° from c": 1.99, "nearly perpendicular to the bc plane": 2.1}, "birefringence_at_long_wavelengths": 0.399, "birefringence_at_589_nm": 0.442, "abbe_number": 23, "onset_of_direct_absorption_at_1_per_μm_eV": 4.38, "onset_above_band_gap_eV": 0.09, "onset_of_direct_absorption_at_10_per_μm_eV": 4.57, "direct_absorption_at_589_nm_per_μm": 0, "efficiency_of_an_ideal_solar_cell_0.5_μm_thick_by_direct_absorption_percent": 0.0}, "structure": {"cell": {"a": 7.615, "b": 7.696, "c": 10.932, "beta": 108.26}, "sites": [["C", "4e", 0.0348, 0.1489, 0.2255], ["C", "4e", 0.0885, 0.2031, 0.1213], ["C", "4e", 0.1495, 0.6111, 0.2922], ["C", "4e", 0.2088, 0.6824, 0.5147], ["C", "4e", 0.2737, 0.6299, 0.4152], ["C", "4e", 0.3924, 0.0271, 0.3382], ["H", "4e", 0.1966, 0.5669, 0.2137], ["H", "4e", 0.2319, 0.2362, 0.134], ["H", "4e", 0.3026, 0.6967, 0.612], ["H", "4e", 0.4194, 0.6044, 0.4327], ["N", "4e", 0.0306, 0.718, 0.4969], ["N", "4e", 0.4874, 0.0385, 0.6889], ["Se", "4e", 0.2116, 0.1291, 0.3952]], "relaxed_in": "r²SCAN+rVV10", "starting_structure": "a measured one from the Crystallography Open Database"}, "ground_state": {"method": "r²SCAN+rVV10", "program": "dft", "energy_above_hull_meV_per_atom": 346, "magnetic_order": "none"}, "notes_on_the_results": {"notes": ["Every transition is moved up by 0.80 eV, which makes the least direct gap 4.28 eV, as in HSE06. That is also its band gap.", "The transition across r²SCAN+rVV10's least direct gap, at the zone-boundary point k = (0.5, 0, 0), is forbidden or nearly so: its Kane energy 2|p|²/m is under 0.01 eV. The first transition at that point whose mean Kane energy is 1 eV or more lies 0.69 eV higher.", "Some polarisation reaches 1 per μm at 4.35 eV, and at 4.58 eV all of them do, a spread of 0.23 eV. The first polarisation lies at 7° from a and the last along b, 90° apart.", "Up to 11 eV, the mean ε₂, smoothed by 0.1 eV, has peaks of 2.7 at 4.9 eV, 6.2 at 6.6 eV, 3.4 at 7.7 eV and 3.2 at 10.4 eV.", "The remaining notes are on the crystal's structure and ground state.", "Its volume ends 7% smaller than in the measured structure from which it began. The calculation leaves out thermal and zero-point expansion."]}, "run_times": {"this_property": ["HSE06 single point with band energies (52 atoms, 12 k-points, bands at 7 k-points): 85 s on 16 vCPUs (Intel Xeon).", "r²SCAN+rVV10 single point with independent-particle optics (52 atoms, 30 k-points, 246 bands, k·p interpolation between the k-points): 2.1 min on 16 vCPUs (Intel Xeon).", "r²SCAN+rVV10 single point with independent-particle optics (52 atoms, 30 k-points, 1 k-point for the optics, 77 empty bands): 32 s on 16 vCPUs (Intel Xeon).", "Together these used 65 vCPU-minutes."]}}